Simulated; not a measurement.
{"formula": "K2SnAsH", "space_group": "P2_1/m", "property": "relaxed structure and formation energy", "method": {"name": "r²SCAN+rVV10", "program": "dft"}, "notes": ["A learned potential took the relaxation's first steps, and DFT finished it. No distortion of lower symmetry was looked for, except any that an order of spins or orbitals brings, so the crystal may be unstable against one.", "The values with spin–orbit coupling rest on a further run, with no atom moved. All the others leave it out.", "The hull is built from a list of measured and predicted phases of these elements, in the same method. Most of those were relaxed by a learned potential and then loosely by DFT, which in a few left the potential's cell as it was.", "The formation energy leaves out zero-point energy, which matters with so much hydrogen.", "A label such as K1 counts that element's sites, in the structure's order.", "Our list of phases has no other structure of this formula, so none was compared."], "caution": "Some of these results are doubtful; see the notes after them.", "values": {"formation_energy_eV_per_atom": -0.437, "energy_above_hull_meV_per_atom": 0, "cohesive_energy_eV_per_atom": 2.58, "band_gap_eV": 0.88, "gap_is_direct": true, "least_direct_gap_eV": 0.88, "density_g_per_cm3": 3.22, "volume_Å3_per_atom": 28.14, "magnetic_order": "none", "formation_energy_with_spin_orbit_eV_per_atom": -0.436, "band_gap_with_spin_orbit_eV": 0.87, "least_direct_gap_with_spin_orbit_eV": 0.87, "dimensions_of_bonding": 3, "is_polar": false, "nearest_neighbours_Å": {"Sn–H": 1.85, "K–H": 2.61, "Sn–As": 2.69}, "neighbours": {"K1": "1 H at 2.73 Å, 4 Sn (1 at 3.39, 1 at 3.53 and 2 at 3.63 Å) and 2 As at 3.51 Å", "K2": "2 H at 2.61 Å (104° apart) and 3 As (2 at 3.35 and 1 at 3.57 Å) [1 more As at 3.68 Å]", "Sn": "1 H at 1.85 Å and 2 As at 2.69 Å (As–Sn–As 100°) [SnHAs₂ trigonal pyramid]", "As": "2 Sn at 2.69 Å (100° apart) and 5 K (2 at 3.35, 2 at 3.51 and 1 at 3.57 Å)", "H": "1 Sn at 1.85 Å and 3 K (2 at 2.61 and 1 at 2.73 Å)"}, "shortest_distances_of_other_pairs_Å": {"K–K": 3.97}, "lowest_mixture_of_other_formulas": [{"formula": "K6Sn3As5", "space_group": "Pmmn", "share_of_atoms": 0.56, "formation_energy_eV_per_atom": -0.57, "structure_is_from": "the Materials Project"}, {"formula": "KSnH", "space_group": "P2_1/m", "share_of_atoms": 0.24, "formation_energy_eV_per_atom": -0.277, "structure_is_by_analogy": true}, {"formula": "KH", "space_group": "Fm-3m", "share_of_atoms": 0.16, "formation_energy_eV_per_atom": -0.309, "structure_is_from": "the Materials Project"}, {"formula": "H2", "space_group": "I4/mmm", "share_of_atoms": 0.04, "formation_energy_eV_per_atom": -0.004, "structure_is_from": "the Materials Project"}], "energy_above_that_mixture_meV_per_atom": -2}, "structure": {"cell": {"a": 6.665, "b": 4.111, "c": 10.526, "beta": 102.64}, "sites": [["K", "2e", 0.202, 0.25, 0.3999], ["K", "2e", 0.7175, 0.25, 0.9407], ["Sn", "2e", 0.681, 0.25, 0.3088], ["As", "2e", 0.1602, 0.25, 0.8022], ["H", "2e", 0.4174, 0.25, 0.2066]], "relaxed_in": "r²SCAN+rVV10", "before_relaxation": {"source": "a calculated one from the Alexandria database", "space_group": "P2_1/m", "cell": {"a": 6.796, "b": 4.155, "c": 10.646, "beta": 102.85}, "sites": [["K", "2e", 0.2013, 0.25, 0.3986], ["K", "2e", 0.7168, 0.25, 0.9404], ["Sn", "2e", 0.6809, 0.25, 0.3102], ["As", "2e", 0.162, 0.25, 0.8017], ["H", "2e", 0.4174, 0.25, 0.2087]]}}, "notes_on_the_results": {"notes": ["Through its 2 As and 1 H, Sn shares corners with 2 Sn (Sn–As–Sn 100°). That count leaves out K.", "The formation energy is relative to bcc K, grey Sn, grey As and H₂ molecules.", "The relaxed crystal is itself among the listed phases, one from Alexandria.", "No moments survive from a start with parallel spins.", "The band gap is direct, at the zone-boundary point k = (0.5, 0, −0.5). Here k is in the reciprocal axes of the conventional cell.", "At its size, the gap in r²SCAN+rVV10 is typically 20 to 40% too narrow, by our tests, and can be under half the real one."], "on_the_method": {"known_error": "On compounds with a large volume per atom in our tests, it missed measured formation enthalpies by 0.06 eV per atom and volumes by 1.7% on average. Its competing phases and elements may have used any of our builds. Put on one zero, their energies agreed within 0.13 meV per atom in nine of ten, but about one magnetic run in fifty ended in another state."}}, "run_times": {"relaxation_and_ground_state": ["The learned potential PET-MAD, first guess at the structure, which DFT may not use (10 atoms): 19 s on 4 vCPUs (AMD EPYC).", "r²SCAN+rVV10 single point, 2 runs (10 atoms): 4 s (24 k-points) and 14 s (36 k-points, spin-polarised) on 4 vCPUs (AMD EPYC).", "r²SCAN+rVV10 single point (10 atoms, 144 k-points): 6 s on 16 vCPUs (AMD EPYC).", "r²SCAN+rVV10 relaxation (10 atoms, 72 k-points, 7 steps): 11 s on 16 vCPUs (AMD EPYC).", "r²SCAN+rVV10 single point with band energies (10 atoms, 36 k-points, bands at 94 k-points): 9 s on 16 vCPUs (Intel Xeon).", "r²SCAN+rVV10 single point with band energies, 2 runs (10 atoms, 36 k-points): 11 s (bands at 25 k-points) and 11 s (bands at 22 k-points) on 4 vCPUs (AMD EPYC).", "r²SCAN+rVV10+SOC single point with band energies (10 atoms, 24 k-points, bands at 14 k-points): 7 s on 16 vCPUs (AMD EPYC).", "Together these used 13 vCPU-minutes."]}}